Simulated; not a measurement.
{"formula": "Li4MgN3H3", "space_group": "Imm2", "property": "Bader charges", "method": {"name": "r²SCAN, with Bader's analysis of the density", "program": "our DFT code", "known_error": "In our tests on over 100 crystals, our DFT code's and VASP's mean charges of an element differed by 0.01 e in the median, and by about 0.3 e at most, in perchlorates, where our DFT code's match a calculation with all the electrons."}, "notes": ["A Bader charge is not an oxidation state: in a salt it's usually smaller, and in an alloy it also counts how the atoms share the space.", "Our own script averages the atoms' charges, and gives any maximum of the density on a bond between two like atoms of a non-metal or metalloid to those atoms.", "The remaining notes are on the crystal's structure and ground state.", "The gap in r²SCAN is typically 20 to 30% too narrow, by our tests."], "structure": {"cell": {"a": 3.647, "b": 10.578, "c": 4.727}, "sites": [["Li", "4d", 0, 0.3203, -0.0026], ["Li", "4d", 0, 0.3268, 0.5], ["Mg", "2a", 0, 0, 0.0256], ["N", "2b", 0, 0.5, 0.7309], ["N", "4d", 0, 0.1668, 0.7633], ["H", "2b", 0, 0.5, 0.9469], ["H", "4d", 0, 0.1061, 0.5934]], "relaxed_in": "r²SCAN", "starting_structure": "a calculated one from the Materials Project"}, "values": {"mean_charges_e": {"Li": 0.87, "Mg": 1.68, "N": -1.96, "H": 0.25}, "mean_basin_volumes_Å3": {"Li": 3.1, "Mg": 5.4, "N": 20.7, "H": 3.8}}, "ground_state": {"method": "r²SCAN", "program": "our DFT code", "energy_above_hull_meV_per_atom": 0, "magnetic_order": "none"}, "run_times": {"this_property": ["Our DFT code, r²SCAN single point with Bader charges (11 atoms, 400 k-points): 16 s on 4 vCPUs (Intel Xeon)."]}}